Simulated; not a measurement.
{"material": "amorphous Ge₂₇Te₄₀Se₃₃", "family": "infrared chalcogenide glasses", "design": {"base": "Te", "second": "Ge", "second_percent": 27, "third": "Se", "third_percent": 33, "fourth": null, "fourth_percent": 0}, "nominal_atomic_percent": {"Ge": 27.0, "Se": 33.0, "Te": 40.0}, "method": "One cell of this glass, which learned potentials quenched from the melt and DFT then relaxed. One cell's values scatter about the glass's. The melts were cooled under a load, which was chosen to bring six trial glasses near their measured densities. So fast a quench leaves more disorder than a real glass has, and the composition may really crystallise or unmix. VASP then calculated the cells in r²SCAN+rVV10 at one k-point, without spin. A cell counts as relaxed if no force is over 0.15 eV/Å. A learned potential proposes how the ions follow a strain or a field, and directions in which it slides are pinned. That can leave one cell's modulus a fifth too high. The moduli are Voigt's averages, an upper bound. Neighbours are counted within 0.4 Å of the sum of their covalent radii but not across four-membered rings, and their means are over the atoms. The mean bond length averages each kind of bond's median. The formation energy is from the elements' crystals and molecules, whose runs had their own cutoff and k-meshes, with no correction. The electrons' responses are plain r²SCAN's. The spectrum is of independent electrons on a finer mesh, with the empty bands raised by HSE06's shift. Tauc's line is fitted where α is 100,000 to 400,000 per cm. The index is at 1550 nm, from that spectrum alone. The index leaves out the defects' absorption, below the Tauc gap or under 0.25 eV in r²SCAN. A nearly gapless cell's index can be a fifth from the others'.", "check_against_measurements": {"summary": "Against measurements on chalcogenide films and glasses, this method's mean error, and its root-mean-square error in a change, were: density 3% low and 4% (32 cases, and 1 with no value); Young's modulus 14% low and 20% (32 cases); index 7% high and 11% (18 cases); dielectric constant κ 4% high and 24% (8 cases, and 2 with no value); Tauc gap 22% low and 29% (27 cases). Over amorphous materials of all sorts, they were 1% high and 2% for 50 bond lengths, and 1% high and 13% for 53 coordination numbers. Between like materials the Tauc gap did no better than predicting no change. There were too few cases to judge dielectric constant κ. No formation energy or thermal conductivity was compared.", "properties": {"density": {"bar": "met", "least_change_taken_as_resolved": "10%"}, "Young's modulus": {"bar": "missed, with an error in a change of 20%, against a bar of 13% and 44% for predicting no change", "least_change_taken_as_resolved": "22%"}, "refractive index": {"bar": "missed, with an error in a change of 11%, against a bar of 3.5% and 22% for predicting no change", "least_change_taken_as_resolved": "13%"}, "mean bond length": {"bar": "missed, with an error in a change of 2.7% among films, against a bar of 2% and 22% for predicting no change", "least_change_taken_as_resolved": "4%"}, "mean coordination number": {"bar": "missed, with an error in a change of 13% (15% among films), against a bar of 10% and 69% for predicting no change", "least_change_taken_as_resolved": "17%"}}, "failed": {"Tauc gap, between like materials": "an error in a change of 29%, against a bar of 9% and 24% for predicting no change"}}, "atoms_in_the_cell": {"Ge": 27, "Se": 33, "Te": 40}, "density_g_per_cm3": 4.926, "youngs_modulus_gpa": 19.347, "mean_coordination": 2.62, "mean_bond_length_angstrom": 2.556, "formation_energy_ev_per_atom": -0.057, "refractive_index": 3.559, "tauc_gap_ev": 0.769, "bulk_modulus_gpa": 14.065, "shear_modulus_gpa": 7.613, "electronic_dielectric_constant": 11.223, "hse06_gap_between_levels_at_gamma_ev": 0.78, "failures": [], "structure_from_the_learned_potential": {"cubic_cell_side_angstrom": 14.746, "positions_angstrom": {"Ge": [[4.892, 1.636, 11.89], [5.831, 11.4, 12.503], [5.9, 4.682, 6.052], [11.707, 11.432, 11.513], [10.633, 3.278, 13.414], [13.855, 6.021, 2.299], [6.709, 5.42, 10.582], [9.326, 13.558, 4.039], [4.163, 5.35, 7.76], [9.075, 11.051, 14.063], [10.258, 14.395, 12.972], [3.943, 1.782, 0.867], [2.296, 3.508, 10.321], [5.766, 4.003, 3.003], [1.947, 5.131, 4.063], [6.736, 9.112, 9.153], [4.449, 11.917, 9.753], [8.707, 6.726, 7.823], [13.886, 3.137, 5.151], [1.897, 7.724, 0.328], [11.365, 5.949, 10.859], [3.764, 10.719, 1.079], [14.12, 14.336, 5.548], [7.06, 11.722, 7.153], [10.492, 1.816, 5.133], [10.374, 10.515, 2.703], [7.403, 10.815, 4.845]], "Se": [[3.935, 10.352, 11.471], [10.28, 13.224, 10.903], [8.554, 13.376, 14.327], [4.96, 10.591, 7.797], [5.293, 2.65, 4.93], [4.768, 6.535, 9.74], [3.283, 3.176, 8.176], [0.676, 9.246, 13.775], [3.868, 4.087, 1.561], [11.375, 10.641, 13.727], [0.733, 5.239, 9.958], [5.768, 1.417, 14.155], [0.078, 3.875, 2.767], [8.832, 1.066, 3.665], [8.55, 10.848, 8.686], [10.102, 13.114, 6.281], [6.194, 13.098, 10.861], [6.972, 7.921, 6.885], [5.771, 9.31, 4.057], [8.643, 9.774, 1.265], [3.736, 3.846, 12.189], [7.689, 9.894, 12.504], [11.317, 9.741, 9.915], [11.027, 12.808, 2.525], [10.918, 7.28, 7.311], [6.173, 6.048, 4.122], [8.58, 6.9, 10.198], [7.276, 12.654, 3.375], [1.791, 1.475, 14.637], [9.189, 1.706, 12.32], [12.591, 1.045, 4.223], [7.556, 3.345, 1.547], [9.648, 9.932, 4.89]], "Te": [[12.791, 3.803, 11.943], [6.508, 14.304, 7.171], [14.187, 12.374, 11.618], [8.26, 4.114, 7.237], [1.179, 7.614, 2.885], [3.895, 11.092, 3.686], [2.677, 7.253, 6.749], [1.238, 1.463, 5.438], [4.42, 8.319, 0.282], [4.34, 0.002, 2.727], [10.484, 4.401, 4.81], [9.381, 5.629, 13.609], [9.537, 4.905, 2.088], [13.869, 2.088, 8.13], [0.37, 5.832, 6.19], [12.689, 9.415, 2.304], [1.343, 11.542, 0.611], [13.098, 8.052, 10.951], [2.612, 13.522, 8.901], [11.692, 2.092, 9.885], [13.19, 6.155, 14.519], [1.25, 7.11, 11.691], [1.112, 10.919, 5.834], [11.61, 4.955, 8.351], [1.096, 5.33, 14.0], [0.859, 1.354, 10.793], [1.86, 13.488, 2.766], [6.667, 5.048, 13.156], [13.604, 13.971, 8.073], [7.058, 3.067, 9.535], [9.91, 0.695, 7.442], [3.91, 13.929, 6.487], [11.388, 2.216, 0.893], [13.837, 12.019, 4.265], [13.765, 10.71, 7.721], [12.553, 0.15, 14.082], [11.923, 7.063, 3.694], [2.62, 0.155, 12.594], [0.58, 10.455, 9.989], [5.348, 12.507, 0.046]]}}, "structure_relaxed_by_dft": {"cubic_cell_side_angstrom": 14.827, "positions_angstrom": {"Ge": [[4.881, 1.684, 11.87], [5.876, 11.459, 12.613], [6.003, 4.756, 6.157], [11.807, 11.668, 11.52], [10.637, 3.416, 13.425], [14.016, 6.067, 2.373], [6.753, 5.515, 10.712], [9.263, 13.363, 4.052], [4.254, 5.383, 7.85], [9.15, 11.174, 14.05], [10.29, 14.577, 13.03], [4.031, 1.813, 0.818], [2.263, 3.689, 10.417], [5.804, 3.991, 3.107], [2.001, 5.265, 4.161], [6.703, 9.254, 9.197], [4.462, 11.771, 9.845], [8.782, 6.85, 7.97], [13.962, 3.2, 5.201], [1.982, 7.653, 0.369], [11.558, 6.186, 10.655], [3.802, 10.777, 1.152], [14.175, 14.445, 5.527], [7.629, 11.91, 6.974], [10.487, 1.663, 5.25], [10.311, 10.385, 2.655], [7.333, 10.637, 4.846]], "Se": [[4.032, 10.274, 11.662], [10.443, 13.503, 10.909], [8.573, 13.489, 14.321], [4.989, 10.545, 7.9], [5.343, 2.701, 5.08], [4.841, 6.62, 9.795], [3.264, 3.259, 8.28], [0.761, 9.239, 13.923], [3.913, 4.086, 1.636], [11.477, 10.873, 13.736], [0.706, 5.422, 10.06], [5.804, 1.449, 14.135], [0.087, 3.908, 2.9], [8.862, 0.854, 3.766], [8.542, 10.925, 8.873], [9.87, 12.692, 6.206], [6.091, 13.154, 10.945], [7.045, 8.013, 6.974], [5.476, 9.286, 4.319], [8.688, 9.758, 1.056], [3.775, 3.908, 12.228], [7.796, 10.016, 12.476], [11.431, 9.986, 9.915], [10.958, 12.692, 2.503], [10.957, 7.487, 7.369], [6.254, 6.062, 4.168], [8.72, 6.904, 10.381], [7.241, 12.454, 3.302], [1.873, 1.519, 14.671], [9.185, 1.797, 12.406], [12.636, 1.101, 4.254], [7.607, 3.272, 1.686], [9.408, 9.402, 4.615]], "Te": [[12.742, 4.059, 11.944], [6.432, 14.303, 7.189], [14.328, 12.448, 11.701], [8.391, 4.219, 7.341], [1.216, 7.738, 2.923], [3.811, 11.255, 3.77], [2.771, 7.288, 6.798], [1.22, 1.444, 5.456], [4.483, 8.372, 0.375], [4.433, 0.099, 2.734], [10.45, 4.288, 4.832], [9.332, 5.726, 13.791], [9.54, 4.882, 2.191], [13.991, 2.063, 8.196], [0.446, 5.885, 6.283], [12.692, 9.385, 2.348], [1.38, 11.499, 0.54], [13.369, 8.39, 10.994], [2.514, 13.263, 9.06], [11.566, 2.292, 9.609], [13.504, 6.018, 14.669], [1.376, 7.499, 11.564], [1.012, 10.942, 5.828], [11.764, 5.097, 8.252], [1.277, 5.215, 14.352], [0.903, 1.446, 10.778], [1.979, 13.617, 2.72], [6.699, 5.13, 13.304], [13.67, 13.998, 8.024], [7.158, 3.201, 9.645], [10.072, 0.823, 7.663], [3.852, 13.721, 6.624], [11.447, 2.319, 0.822], [13.98, 12.167, 4.201], [13.657, 10.743, 7.619], [12.601, 0.304, 14.092], [12.017, 7.039, 3.73], [2.646, 0.182, 12.633], [0.416, 10.393, 10.0], [5.389, 12.565, 0.075]]}}, "run_times": ["melt and quench on a learned NEP in LAMMPS, and an anneal on PET-MAD-S 1.6, 6 runs (100 atoms): 973 to 1,367 s each on 4 vCPUs (AMD EPYC).", "r²SCAN+rVV10 relaxation in VASP, 6 runs (100 atoms): 712 to 3,127 s each on 16 vCPUs (AMD EPYC, Intel Xeon).", "r²SCAN response to a field in VASP, 3 runs (100 atoms): 3,538 to 6,524 s each on 16 vCPUs (AMD EPYC).", "r²SCAN+rVV10 force constants in VASP, 2 runs (100 atoms): 991 to 999 s each on 16 vCPUs (AMD EPYC).", "r²SCAN+rVV10 elastic constants in VASP, 6 runs (100 atoms): 867 to 2,982 s each on 16 vCPUs (AMD EPYC, Intel Xeon).", "HSE06 levels in VASP, 4 runs (100 atoms): 248 to 416 s each on 16 vCPUs (AMD EPYC).", "r²SCAN optical spectrum in VASP, 4 runs (100 atoms): 428 to 1,024 s each on 16 vCPUs (AMD EPYC, Intel Xeon).", "r²SCAN response to a field in VASP, with no result: 9,222 s on 16 vCPUs (AMD EPYC)."]}